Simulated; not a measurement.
{"formula": "HoAuSn", "space_group": "F-43m", "property": "quasiparticle band gap", "method": {"name": "G₀W₀ from HSE06 with our DFT code's correction for the incomplete basis, without phonons or spin–orbit coupling", "program": "Our DFT code, with the basis correction from", "known_error": "In our one test on a compound of Au, G₀W₀ from HSE06 with the basis correction and the self-energy's diagonal alone lay 0.25 eV below one measured optical gap (9%), which an exciton can lower. Spin–orbit coupling was left out of that test. So narrow a gap in HSE06 may give a larger error."}, "notes": ["Spin–orbit coupling on Au and Sn can narrow the gap by tenths of an eV or more where their p or d states form a band edge, above all a degenerate one.", "The remaining notes are on the crystal's structure and ground state.", "Ho is calculated as trivalent, with its 4f electrons held in the core, so their moment and levels are left out. Its PAW file is pslibrary's, regenerated with an added f projector that was set by agreement with VASP.", "The ground state's values with spin–orbit coupling are our DFT code's without it, plus the changes that VASP finds in r²SCAN, since our DFT code can't add it with our PAW files that hold 4f electrons in the core."], "caution": "Some of these results are doubtful; see the notes after them.", "values": {"band_gap_eV": 0.2, "gap_type": "indirect", "valence_top_at": "Γ", "conduction_bottom_at": "X", "least_direct_gap_eV": 1.34, "least_direct_gap_at": "Γ", "numerical_error_eV": 0.25, "quasiparticle_weight_at_valence_top": 0.79, "quasiparticle_weight_at_conduction_bottom": 0.79, "gap_between_the_same_states_in_HSE06_eV": 0.19, "gap_between_the_same_states_with_bare_exchange_eV": 3.0, "band_gap_with_spin_orbit_eV": null}, "structure": {"cell": {"a": 6.657}, "sites": [["Ho", "4a", 0, 0, 0], ["Au", "4c", 0.25, 0.25, 0.25], ["Sn", "4b", 0.5, 0.5, 0.5]], "relaxed_in": "r²SCAN", "starting_structure": "a measured one from the Crystallography Open Database"}, "ground_state": {"method": "r²SCAN", "program": "our DFT code", "energy_above_hull_meV_per_atom": 0, "band_gap_eV": 0.13, "band_gap_with_spin_orbit_eV": 0.0, "magnetic_order_without_4f_moments": "none"}, "notes_on_the_results": {"notes": ["On 128 k-points, with the screening and the empty bands cut off at 100 eV, G₀W₀'s gap is an unconverged 0.24 eV between the final edge states. Extrapolating the mesh, from 64 and 128 points, changes that by +0.03 eV. Our DFT code's own correction for the incomplete basis, taken from two further runs on that finer mesh, one without it and one with it and with the program's own choice of bands and screening cutoff, changes it by −0.08 eV. The numerical error is about ±0.25 eV, mostly from the basis. The basis's share of that error isn't measured for this crystal, but is taken as 40% of the correction, and at least 0.25 eV.", "A gap as narrow as HSE06's screens too strongly, and one step of GW from it is unreliable.", "The compact d levels of Au converge very slowly with the basis in GW, so where they form a band edge, the gap rests on our DFT code's correction for that basis, and may be off by a few tenths of an eV. Its accuracy isn't established for Au, where the error may be larger.", "The 4f electrons of Ho are held in the core, so this is the gap between the other bands, and any 4f level inside it is missed.", "The gap with spin–orbit coupling isn't calculated, since our PAW files with 4f electrons in the core are only scalar-relativistic. The change that VASP finds in the ground state's gap can't stand in for it, since that gap is closed or may be inverted.", "The numerical error is as large as the gap or larger, so whether this method leaves a gap is unsure.", "As is usual, this G₀W₀ takes only the self-energy's diagonal, and linearises the quasiparticle equation. The weights Z are from the runs without the basis correction.", "Our DFT code gives the quasiparticle levels and their correction for the basis, and our own scripts extrapolate them in k-points and interpolate them onto a denser mesh of k-points."]}, "run_times": {"this_property": ["Our DFT code, G₀W₀@HSE06 quasiparticle energies with their ground state, 2 runs (3 atoms, 189 bands, 100 eV screening cutoff): 24 s (4×4×4 k-mesh) and 41 s (128 k-points) on 4 vCPUs (Intel Xeon).", "Our DFT code, r²SCAN single point with band energies (3 atoms, 7×7×7 k-mesh, bands at 5 k-points): 4 s on 4 vCPUs (Intel Xeon).", "Our DFT code, G₀W₀@HSE06 quasiparticle energies without the basis correction, with their ground state (3 atoms, 128 k-points, 189 bands, 100 eV screening cutoff): 39 s on 4 vCPUs (Intel Xeon).", "Our DFT code, G₀W₀@HSE06 quasiparticle energies with the basis correction, with their ground state (3 atoms, 128 k-points, 129 bands, 100 eV screening cutoff): 41 s on 4 vCPUs (Intel Xeon).", "Together these used 9.9 vCPU-minutes."]}}